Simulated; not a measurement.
{"molecule": "FeBr2(CO)2", "what": "The cross section and rate for the ionisation of dibromodicarbonyliron by electrons, with its polarisability, in the gas", "formula": "C2Br2FeO2", "ligands": {"CO": "carbonyl"}, "about": "Each species is calculated as one molecule in vacuum, in its lowest form found. Molecules are chosen to fill series, and some have never been made.", "series": ["The ions of MBr2(CO)2, in the gas", "The ions of Fe(CO)2X2, in the gas", "The ions of FeBrₙ(CO)2, in the gas", "The ions of FeBr2(CO)ₙ, in the gas"], "method": {"structure": "The lowest form found of the neutral, a quintet, from starts that the learned potential OrbMol-v2 proposed. It was relaxed in ωB97X-D3(BJ), in PySCF.", "cross_section": "The binary-encounter-Bethe (BEB) model of Kim and Rudd (Phys. Rev. A 50, 3954), a formula with no fitted constant, on the binding and kinetic energies of Hartree–Fock orbitals from PySCF 2.15.1. Those are in def2-TZVP. The level with the largest share (78%) of the orbital that ωB97X-D3(BJ)'s ion lacks is moved to ωB97M-V's vertical ionisation energy, as is any that lies above that, and the others keep Hartree–Fock's energies, which are often too deep. The rates depend strongly on those levels, so they're rougher than the peak. It's the total over all the ions that a collision gives, but leaves out excitation followed by autoionisation. Orbitals of like energies are listed together. Atoms beyond Ne have that basis uncontracted, and SBKJC core potentials, after Huo and Kim (Chem. Phys. Lett. 319, 576). Ionisation from those cores is left out.", "on_G₀W₀'s_levels": "The same sum, on ωB97X-D3(BJ)'s orbitals in that basis, with their binding energies from PySCF's G₀W₀ (density-fitted, by analytic continuation), and with no level moved. Each estimates a band of the photoelectron spectrum, without spin–orbit coupling, though beyond about 20 eV a real band often breaks up into satellites. Levels that DFT puts deeper than 40 eV only keep DFT's energies, and are marked so. A level's make-up is Löwdin's, in the free atoms' orbitals. Each spin has levels of its own, which only roughly stand for the ion's multiplets.", "dipole_and_polarisability": "ωB97M-V without its VV10 term, in PySCF, with all electrons in x2c-TZVPPall and diffuse functions. The polarisability is the electronic part alone, from the dipole in small static fields."}, "checks_against_measurements": ["On 1 measured peak cross section of a transition metal's compound, BEB on Hartree–Fock's levels is off by 0.30 Å² (2.0%), but that is too few to judge. BEB on G₀W₀'s levels is off by 9.7%.", "The rates, and the cross sections away from the peak, aren't checked.", "On 23 measured first photoelectron bands of transition metals' compounds (mostly closed shells), G₀W₀ is off by a mean of 0.25 eV (2.6%) and at most 0.7 eV, which passes the limit of 5% that was set beforehand. Their deeper levels aren't checked.", "On 16 measured polarisabilities (of hydrides, halides, three metallocenes and OsO4), ωB97M-V is off by a mean of 0.31 Å³ (3.6%), which passes the limit of 6% that was set beforehand, as do its trends. It had no case like this one, so this counts as unchecked."], "doubts": ["Some of these results are doubtful; see the notes after them."], "vertical_ionisation_energy_eV": {"ωB97M-V": 9.23, "PBE0-D3(BJ)": 8.95, "r²SCAN-D4": 8.74, "B2GP-PLYP-D3(BJ)": 8.99, "CCSD(T)": 8.87}, "Hartree–Fock_orbitals_[binding_eV,kinetic_eV,electrons]": [[10.7, 23.3, 2], [10.7, 27.6, 1], [10.8, 17.9, 3], [10.9, 20.7, 2], [11.8, 20.8, 2], [12.0, 27.6, 1], [12.5, 39.1, 1], [13.3, 148.6, 1, "moved to the ionisation energy"], [16.5, 108.0, 1], [17.6, 173.6, 1], [18.2, 45.9, 1], [18.8, 90.8, 1], [19.1, 69.0, 2], [19.2, 48.6, 1], [19.2, 53.0, 5], [19.3, 62.5, 1], [20.1, 179.0, 2], [20.8, 139.7, 2], [23.7, 72.1, 4], [27.0, 14.1, 3], [27.3, 16.5, 1], [43.3, 79.0, 4], [68.7, 102.3, 1], [70.4, 102.6, 2], [81.9, 105.2, 2], [83.8, 106.1, 1], [111.3, 55.8, 1], [122.0, 56.8, 1], [311.2, 436.2, 4], [564.2, 794.4, 4]], "BEB_cross_section_Å²": {"10 eV": 0.0188, "12 eV": 0.749, "15 eV": 3.01, "20 eV": 6.08, "30 eV": 10.7, "50 eV": 14.6, "70 eV": 15.4, "100 eV": 15.1, "200 eV": 12.3, "500 eV": 7.49, "1000 eV": 4.63}, "its_peak": {"eV": 76, "Å²": 15.4}, "BEB_rate_coefficient_for_Maxwellian_electrons_m³_per_s": {"kT = 2 eV": {"value": 4.4e-16, "with_the_methods'_highest_and_lowest_ionisation_energies": [4.4e-16, 4.5e-16]}, "kT = 3 eV": {"value": 3.6e-15, "with_the_methods'_highest_and_lowest_ionisation_energies": [3.6e-15, 3.6e-15]}, "kT = 5 eV": {"value": 2.2e-14, "with_the_methods'_highest_and_lowest_ionisation_energies": [2.2e-14, 2.3e-14]}, "kT = 10 eV": {"value": 1.1e-13, "with_the_methods'_highest_and_lowest_ionisation_energies": [1.1e-13, 1.1e-13]}}, "on_G₀W₀'s_levels": {"G₀W₀_levels_[binding_eV,kinetic_eV,electrons,make-up]": [[9.6, 75.0, 1, "58% Br 4p, 35% Fe 3d"], [9.8, 104.4, 1, "57% Fe 3d, 38% Br 4p"], [9.9, 52.0, 1, "82% Br 4p"], [10.0, 34.9, 2, "94% Br 4p"], [10.2, 19.4, 1, "96% Br 4p"], [10.2, 35.0, 1, "90% Br 4p"], [10.4, 22.3, 2, "91% Br 4p"], [11.1, 26.2, 2, "90% Br 4p"], [11.1, 35.2, 1, "81% Br 4p"], [11.9, 34.5, 1, "75% Br 4p"], [12.1, 178.7, 1, "93% Fe 3d"], [12.3, 151.6, 1, "63% Fe 3d"], [13.7, 177.9, 2, "92% Fe 3d"], [14.1, 142.8, 1, "70% Fe 3d, 20% Br 4p"], [16.1, 48.7, 1, "44% C 2s, 31% C 2p"], [16.6, 79.8, 1, "29% Fe 3d, 29% C 2s"], [17.0, 43.7, 1, "32% C 2p, 31% C 2s"], [17.3, 56.6, 1, "28% C 2p, 26% C 2s"], [18.1, 55.7, 8, "68% O 2p, 28% C 2p"], [20.9, 71.6, 4, "56% O 2p, 20% O 2s"], [23.2, 14.3, 4, "94% Br 4s"], [37.2, 80.2, 4, "57% O 2s"], [62.7, 102.7, 3, "99% Fe 3p", "DFT's"], [67.7, 104.6, 2, "100% Fe 3p", "DFT's"], [69.0, 105.1, 1, "100% Fe 3p", "DFT's"], [98.2, 55.7, 1, "99% Fe 3s", "DFT's"], [103.3, 56.5, 1, "99% Fe 3s", "DFT's"], [284.5, 435.4, 4, "99% C 1s", "DFT's"], [527.3, 793.7, 4, "100% O 1s", "DFT's"]], "BEB_cross_section_Å²": {"10 eV": 0.0253, "12 eV": 1.16, "15 eV": 3.42, "20 eV": 6.78, "30 eV": 11.9, "50 eV": 16.2, "70 eV": 17.3, "100 eV": 17.0, "200 eV": 14.0, "500 eV": 8.53, "1000 eV": 5.28}, "its_peak": {"eV": 78, "Å²": 17.3}, "BEB_rate_coefficient_for_Maxwellian_electrons_m³_per_s": {"kT = 2 eV": 5.6e-16, "kT = 3 eV": 4.3e-15, "kT = 5 eV": 2.6e-14, "kT = 10 eV": 1.2e-13}, "agreement": "Its first level, at 9.64 eV, is 4% above ωB97M-V's vertical ionisation energy without its spin–orbit shift. Its peak is 12% above that on Hartree–Fock's levels, and its rate at kT = 3 eV is 19% above theirs."}, "in_ωB97M-V": {"dipole_moment_D": 3.93, "mean_polarisability_Å³": 15.3}, "atoms_in_ωB97X-D3(BJ)_Å": "Fe 0.000 0.000 0.000; Br -1.787 -1.466 -0.209; Br 0.816 1.705 1.343; C 0.088 0.868 -1.960; O 0.042 1.375 -2.959; C 1.675 -1.336 -0.102; O 2.521 -2.068 -0.050", "notes_on_the_results": {"doubts": ["ωB97M-V is 0.36 eV from CCSD(T) for the vertical ionisation energy, so the main value is unsure."]}, "run_times": ["ωB97X-D3(BJ) relaxations of a neutral species, with its vibrations, and its single points in four functionals and with spin–orbit coupling, and its ions at that structure, its Hartree–Fock orbitals and its dipole in small fields, in PySCF (7 atoms): 4,134 s on 8 vCPUs (AMD EPYC).", "ωB97X-D3(BJ) single points of a neutral and its cation, with the neutral's Hartree–Fock orbitals and G0W0 levels, in PySCF (7 atoms): 310 s on 8 vCPUs (AMD EPYC)."]}